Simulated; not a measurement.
{"formula": "KYSiS4", "space_group": "P2_1", "property": "electronic permittivity and Born charges", "method": {"name": "HSE06 perturbation theory, with the ions held, on the structure from r²SCAN", "program": "dft", "known_error": "In our tests of HSE06 on 19 crystals without moments, the electronic permittivity was typically 2% from the measured one, and at worst 35% too low."}, "notes": ["The indices and the reflectance, at normal incidence, hold well below the gap and above the vibrations, and the polarisability is by Clausius and Mossotti's relation. A single permittivity is a mean over directions, and the single index and the reflectance follow from the mean electronic permittivity. The principal indices are listed lowest first, and the birefringence is their spread.", "Tensors have x along a and y in the plane of a and b, and a Born tensor is that of the atom at its site's listed position, with a row for each direction of the field. An element's sites are numbered in the structure's order.", "The structure's stability wasn't tested in HSE06.", "The remaining notes are on the crystal's structure and ground state.", "The gap in r²SCAN is typically 20 to 30% too narrow, by our tests."], "caution": "Some of these results are doubtful; see the notes after them.", "structure": {"cell": {"a": 6.408, "b": 6.622, "c": 8.594, "beta": 107.49}, "sites": [["K", "2a", 0.232, 0, 0.4353], ["Y", "2a", 0.2702, 0.0217, 0.9499], ["Si", "2a", 0.2785, 0.4846, 0.1751], ["S", "2a", 0.0791, 0.4311, 0.9324], ["S", "2a", 0.0816, 0.4856, 0.3308], ["S", "2a", 0.4759, 0.7489, 0.2018], ["S", "2a", 0.4814, 0.7526, 0.7783]], "relaxed_in": "r²SCAN", "starting_structure": "a calculated one from the Materials Project"}, "values": {"electronic_permittivity": 4.11, "refractive_index": 2.03, "principal_refractive_indices": [1.877, 2.073, 2.124], "birefringence": 0.247, "reflectance_below_the_gap": 0.115, "electronic_polarisability_Å3_per_formula_unit": 21.1, "electronic_permittivity_tensor": [[4.51, 0, -0.04], [0, 4.3, 0], [-0.04, 0, 3.53]], "born_charges_e": [{"site": "K", "mean": 1.36, "tensor": [[1.14, -0.01, -0.02], [0, 1.2, 0.01], [-0.08, -0.02, 1.75]]}, {"site": "Y", "mean": 3.29, "tensor": [[4.21, 0, -0.18], [0.06, 3.53, -0.04], [0.12, 0.17, 2.12]]}, {"site": "Si", "mean": 2.32, "tensor": [[2.99, 0.1, 0.03], [0.06, 2.44, 0.4], [-0.33, 0.02, 1.52]]}, {"site": "S1", "mean": -1.76, "tensor": [[-2.14, 0.34, -0.25], [0.35, -1.76, -0.38], [-0.16, -0.19, -1.37]]}, {"site": "S2", "mean": -1.72, "tensor": [[-2.36, 0.06, 0.19], [0.1, -1.08, 0.03], [0.31, 0.08, -1.71]]}, {"site": "S3", "mean": -1.78, "tensor": [[-1.95, -0.08, 0.21], [-0.11, -2.29, 0.25], [0.11, 0.17, -1.11]]}, {"site": "S4", "mean": -1.71, "tensor": [[-1.9, 0, 0.02], [-0.02, -2.04, 0.2], [0.03, 0.06, -1.19]]}]}, "ground_state": {"method": "r²SCAN", "program": "dft", "energy_above_hull_meV_per_atom": 0, "magnetic_order": "none"}, "notes_on_the_results": {"notes": ["Those differ slightly, which adds to the error of any difference between the runs, and can by itself fail a check.", "The field's k-mesh was a little too coarse. So HSE06's response is corrected by two thirds of the change that r²SCAN shows from that mesh to a converged one, since HSE06's electronic permittivity changed by about that share in our tests. Uncorrected, the mean electronic permittivity is 4.05."]}, "run_times": {"this_property": ["HSE06 single point (14 atoms, 12 k-points): 11 s on 16 vCPUs (AMD EPYC).", "HSE06 DFPT permittivity and Born charges with their ground state (14 atoms, 12 k-points): 11 min on 16 vCPUs (AMD EPYC).", "r²SCAN DFPT permittivity and Born charges with their ground state (14 atoms, 12 k-points): 32 s on 16 vCPUs (AMD EPYC).", "r²SCAN DFPT permittivity and Born charges with their ground state (14 atoms, 30 k-points, further k-points of its own for the field's response): 25 s on 16 vCPUs (AMD EPYC).", "Together these used 3.2 vCPU-hours."]}}